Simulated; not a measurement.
{"material": "amorphous Sb₂₆Te₅₃Se₂₁", "family": "selector and phase-change alloys", "design": {"base": "Te", "second": "Se", "second_percent": 21, "third": "Sb", "third_percent": 26, "fourth": null, "fourth_percent": 0}, "nominal_atomic_percent": {"Sb": 26.0, "Se": 21.0, "Te": 53.0}, "method": "One cell of this glass, which learned potentials quenched from the melt and DFT then relaxed. One cell's values scatter about the glass's. The melts were cooled under a load, which was chosen to bring six trial glasses near their measured densities. So fast a quench leaves more disorder than a real glass has, and the composition may really crystallise or unmix. The cells were relaxed in r²SCAN+rVV10 at one k-point, without spin, first by VASP and then more tightly by our DFT code, which moved this cell's atoms by up to 0.75 Å. The density, the neighbours, the spectrum and HSE06's levels are our DFT code's, of the cells as it left them. The moduli, the formation energy and any dielectric constant are VASP's, of the cells as VASP had left them. A cell counts as relaxed if no force is over 0.15 eV/Å. A learned potential proposes how the ions follow a strain or a field, and directions in which it slides are pinned. That can leave one cell's modulus a fifth too high. The moduli are Voigt's averages, an upper bound. Neighbours are counted within 0.4 Å of the sum of their covalent radii but not across four-membered rings, and their means are over the atoms. The mean bond length averages each kind of bond's median. The formation energy is from the elements' crystals and molecules, whose runs had their own cutoff and k-meshes, with no correction. The electrons' responses are plain r²SCAN's. The spectrum is our DFT code's, of independent electrons on a 2×2×2 mesh, with the empty bands raised by HSE06's shift. Tauc's line is fitted where α is 100,000 to 400,000 per cm. The index is at 1550 nm, from that spectrum alone. The index leaves out the defects' absorption, below the Tauc gap or under 0.25 eV in r²SCAN. From that cut up to the foot of the range of Tauc's fit, or to 0.2 eV above the cut if that is higher, ε₂ is capped by a curve of Tauc's form, (1 − cut/E)², which is scaled to meet the spectrum there, so that ε₂ falls to zero with no step. That shape is a choice. The cut, and the share of ε₂ that the cap keeps, are the whole glass's. A nearly gapless cell's index can be a fifth from the others'. In plain r²SCAN this cell's gap is 0.76 eV at Γ, but 0.64 eV on the spectrum's mesh, so a gap at Γ overstates its band gap.", "check_against_measurements": {"summary": "Against measurements on chalcogenide films and glasses, this method's mean error, and its root-mean-square error in a change, were: density 3% low and 4% (32 cases, and 1 with no value); Young's modulus 14% low and 20% (32 cases); index 7% high and 11% (18 cases); dielectric constant κ 4% high and 24% (8 cases, and 2 with no value); Tauc gap 22% low and 29% (27 cases). Over amorphous materials of all sorts, they were 1% high and 2% for 50 bond lengths, and 1% high and 13% for 53 coordination numbers. Between like materials the Tauc gap did no better than predicting no change. There were too few cases to judge dielectric constant κ. No formation energy or thermal conductivity was compared. The check didn't have the cap on the spectrum, or our DFT code's relaxation, spectra and levels, so the errors with those are untested.", "properties": {"density": {"bar": "met", "least_change_taken_as_resolved": "10%"}, "Young's modulus": {"bar": "missed, with an error in a change of 20%, against a bar of 13% and 44% for predicting no change", "least_change_taken_as_resolved": "22%"}, "refractive index": {"bar": "missed, with an error in a change of 11%, against a bar of 3.5% and 22% for predicting no change", "least_change_taken_as_resolved": "13%"}, "mean bond length": {"bar": "missed, with an error in a change of 2.7% among films, against a bar of 2% and 22% for predicting no change", "least_change_taken_as_resolved": "4%"}, "mean coordination number": {"bar": "missed, with an error in a change of 13% (15% among films), against a bar of 10% and 69% for predicting no change", "least_change_taken_as_resolved": "17%"}}, "failed": {"Tauc gap, between like materials": "an error in a change of 29%, against a bar of 9% and 24% for predicting no change"}}, "atoms_in_the_cell": {"Sb": 26, "Se": 21, "Te": 53}, "density_g_per_cm3": 5.575, "mean_coordination": 2.46, "mean_bond_length_angstrom": 2.784, "formation_energy_ev_per_atom": -0.02, "refractive_index": 4.446, "tauc_gap_ev": null, "hse06_gap_between_levels_at_gamma_ev": 1.066, "failures": ["It gave no response to a field. The electrons didn't reach self-consistency.", "It gave no elastic constants. They came out unstable, which this method's noise can cause."], "structure_from_the_learned_potential": {"cubic_cell_side_angstrom": 14.841, "positions_angstrom": {"Sb": [[12.786, 10.57, 2.516], [4.181, 10.052, 8.582], [13.889, 4.063, 12.677], [3.883, 11.109, 3.068], [2.412, 2.166, 3.301], [1.542, 8.862, 3.337], [11.945, 13.668, 4.774], [14.018, 7.629, 14.663], [5.83, 13.674, 8.66], [11.487, 13.891, 8.185], [8.724, 4.4, 12.406], [2.533, 0.022, 0.369], [10.963, 3.929, 5.395], [14.14, 3.972, 8.893], [7.383, 10.382, 10.988], [1.012, 11.182, 0.009], [1.484, 8.593, 11.501], [14.16, 11.272, 9.783], [4.939, 6.321, 12.475], [2.63, 3.714, 10.933], [14.054, 1.123, 5.414], [11.235, 4.162, 0.937], [8.728, 1.791, 9.178], [4.018, 12.511, 11.964], [13.855, 0.982, 1.04], [7.885, 5.699, 3.144]], "Se": [[13.955, 7.733, 12.058], [9.416, 1.974, 11.673], [12.364, 4.593, 10.649], [4.72, 9.885, 11.198], [0.85, 0.046, 3.565], [8.755, 3.812, 0.229], [1.301, 11.229, 12.031], [0.59, 9.09, 9.064], [0.579, 11.282, 2.876], [4.747, 7.514, 8.683], [11.751, 5.831, 13.872], [0.527, 2.252, 11.354], [1.38, 5.532, 9.561], [6.125, 4.016, 12.45], [2.711, 5.143, 13.146], [12.229, 13.12, 2.255], [9.205, 13.942, 9.354], [1.793, 9.34, 5.908], [6.627, 10.967, 8.207], [0.215, 14.055, 14.297], [3.406, 13.14, 9.521]], "Te": [[7.603, 7.639, 9.937], [12.875, 10.277, 14.533], [0.751, 0.245, 7.695], [7.31, 9.594, 13.813], [7.622, 7.102, 5.666], [10.152, 7.73, 11.06], [3.426, 5.969, 1.811], [4.612, 6.448, 6.159], [5.52, 3.958, 8.298], [8.296, 0.758, 2.868], [3.421, 13.766, 6.119], [11.42, 13.522, 12.419], [9.502, 7.79, 13.796], [8.682, 12.548, 14.602], [4.721, 4.55, 3.788], [10.651, 6.276, 2.925], [14.61, 5.24, 2.275], [5.335, 0.599, 2.545], [9.258, 12.632, 5.664], [12.257, 1.941, 13.664], [10.349, 9.355, 5.233], [2.463, 3.098, 7.496], [5.609, 12.872, 4.557], [11.392, 10.862, 8.709], [1.969, 8.48, 14.795], [11.219, 1.46, 3.41], [11.608, 2.127, 7.596], [6.557, 9.759, 5.341], [4.108, 1.647, 5.735], [5.363, 2.685, 0.689], [8.14, 3.698, 5.158], [8.146, 4.793, 8.914], [1.78, 6.768, 5.977], [10.736, 6.111, 7.417], [9.734, 9.752, 2.555], [6.005, 9.335, 2.63], [3.906, 12.113, 0.407], [5.558, 7.065, 0.331], [13.799, 7.628, 3.572], [8.631, 12.44, 2.651], [5.845, 1.616, 9.87], [6.176, 0.722, 13.721], [10.735, 10.915, 11.502], [8.975, 0.513, 0.023], [0.528, 3.833, 4.78], [3.46, 0.631, 12.643], [7.995, 0.244, 5.875], [6.817, 13.345, 11.439], [13.136, 14.406, 10.453], [0.323, 12.282, 7.328], [13.479, 6.213, 7.201], [12.75, 10.787, 5.745], [1.09, 2.837, 0.521]]}}, "structure_relaxed_by_dft": {"cubic_cell_side_angstrom": 15.113, "positions_angstrom": {"Sb": [[12.966, 10.568, 2.649], [4.646, 10.369, 8.402], [14.155, 4.176, 12.762], [3.425, 12.15, 3.226], [2.169, 2.015, 2.876], [1.465, 8.629, 3.422], [12.264, 13.45, 5.103], [14.358, 7.673, 14.895], [6.251, 14.07, 8.922], [11.575, 14.014, 8.582], [8.763, 4.791, 12.772], [2.602, 15.061, 0.156], [11.655, 4.765, 5.73], [14.682, 4.132, 8.972], [7.388, 10.345, 11.144], [1.017, 11.254, 14.999], [1.444, 8.461, 11.559], [14.393, 11.375, 10.412], [4.964, 6.506, 13.098], [2.774, 3.877, 11.282], [13.936, 1.323, 5.135], [11.366, 4.305, 0.699], [8.962, 2.141, 9.266], [4.265, 12.755, 12.052], [13.964, 0.669, 0.957], [7.915, 5.909, 3.526]], "Se": [[14.185, 7.831, 12.309], [9.614, 2.536, 11.711], [12.741, 4.498, 10.616], [4.738, 10.179, 11.173], [0.801, 14.99, 3.132], [8.929, 3.706, 0.026], [1.414, 11.137, 12.221], [0.203, 9.153, 9.338], [0.631, 11.108, 2.881], [4.832, 7.829, 8.817], [11.895, 5.952, 13.897], [0.694, 2.38, 11.586], [1.54, 5.735, 9.917], [6.169, 4.247, 12.711], [2.725, 5.193, 13.544], [12.426, 13.118, 2.53], [9.47, 14.62, 9.888], [1.607, 9.287, 5.96], [7.136, 11.098, 8.372], [0.46, 14.199, 14.199], [3.788, 13.521, 9.626]], "Te": [[7.675, 7.576, 10.279], [13.182, 10.294, 14.89], [0.166, 15.003, 8.211], [7.133, 9.435, 14.06], [7.695, 7.745, 5.721], [10.166, 8.009, 11.448], [3.475, 5.705, 2.063], [4.64, 6.594, 6.427], [5.331, 4.146, 8.16], [8.394, 1.113, 3.078], [3.805, 14.158, 6.48], [11.956, 13.661, 12.961], [9.528, 7.947, 14.164], [8.579, 12.349, 14.937], [4.807, 4.515, 4.15], [10.531, 6.54, 2.744], [14.641, 5.152, 2.409], [5.647, 0.681, 2.597], [9.498, 12.927, 5.724], [12.492, 2.104, 13.875], [10.347, 9.48, 5.455], [2.796, 3.002, 7.59], [5.79, 13.198, 4.761], [11.355, 11.224, 9.232], [2.02, 8.535, 15.082], [12.103, 1.89, 3.125], [12.299, 2.43, 7.268], [6.165, 10.232, 5.381], [4.064, 1.71, 5.455], [5.589, 2.678, 0.662], [8.637, 3.894, 5.573], [8.255, 5.122, 8.107], [1.825, 6.807, 6.402], [11.047, 6.378, 7.924], [9.797, 9.906, 2.75], [4.68, 9.613, 3.042], [3.898, 12.408, 0.441], [5.571, 7.02, 0.706], [13.868, 7.568, 3.616], [8.725, 12.577, 2.644], [6.161, 1.8, 9.836], [6.4, 0.844, 13.844], [10.684, 11.316, 11.981], [9.912, 14.792, 14.463], [0.539, 3.741, 4.652], [3.843, 0.711, 12.789], [8.758, 0.509, 5.729], [6.986, 13.458, 11.682], [13.545, 14.842, 10.466], [0.647, 12.256, 8.145], [13.875, 6.316, 7.229], [12.948, 10.828, 5.929], [0.685, 2.769, 0.473]]}}, "structure_as_vasp_had_left_it": {"cubic_cell_side_angstrom": 15.09, "positions_angstrom": {"Sb": [[12.897, 10.49, 2.619], [4.44, 10.28, 8.739], [14.229, 4.168, 12.756], [3.408, 12.059, 3.17], [2.172, 1.989, 2.998], [1.477, 8.615, 3.363], [12.306, 13.328, 5.124], [14.49, 7.622, 14.873], [6.147, 13.851, 8.754], [11.543, 14.079, 8.49], [8.886, 4.742, 12.615], [2.593, 0.01, 0.181], [11.342, 4.584, 5.685], [14.618, 4.088, 8.932], [7.436, 10.508, 11.389], [1.074, 11.273, 14.923], [1.402, 8.626, 11.405], [14.252, 11.582, 10.301], [5.151, 6.487, 13.055], [2.854, 3.848, 11.144], [13.913, 1.288, 5.24], [11.383, 4.299, 0.746], [8.858, 2.217, 9.2], [4.174, 12.839, 12.065], [13.928, 0.685, 0.99], [7.863, 5.391, 3.287]], "Se": [[14.218, 7.846, 12.299], [9.608, 2.427, 11.643], [12.754, 4.553, 10.647], [4.753, 10.18, 11.407], [0.773, 14.954, 3.197], [8.978, 3.702, 15.024], [1.381, 11.233, 12.129], [15.001, 9.279, 9.302], [0.661, 11.081, 2.797], [5.001, 7.751, 9.062], [11.946, 6.039, 13.986], [0.766, 2.378, 11.624], [1.518, 5.682, 9.821], [6.293, 4.257, 12.453], [2.835, 5.294, 13.341], [12.439, 13.054, 2.533], [9.322, 14.624, 9.613], [1.709, 9.541, 5.798], [6.813, 11.141, 8.263], [0.475, 14.176, 14.194], [3.683, 13.408, 9.588]], "Te": [[7.801, 7.66, 10.248], [13.216, 10.197, 14.85], [0.191, 0.151, 8.344], [7.24, 9.577, 14.107], [7.592, 7.454, 5.293], [10.3, 8.1, 11.482], [3.48, 5.774, 2.009], [4.531, 6.672, 6.64], [5.273, 4.142, 8.238], [8.423, 0.979, 3.002], [3.977, 13.982, 6.382], [11.774, 13.902, 12.9], [9.646, 7.881, 14.177], [8.601, 12.405, 14.915], [4.536, 4.615, 4.285], [10.446, 6.358, 2.675], [14.696, 5.13, 2.559], [5.668, 0.592, 2.64], [9.528, 12.897, 5.712], [12.563, 2.077, 13.802], [10.238, 9.169, 5.393], [2.778, 2.812, 7.588], [5.929, 12.994, 4.601], [11.322, 11.28, 9.266], [2.194, 8.567, 14.955], [12.094, 1.869, 3.165], [12.184, 2.373, 7.319], [6.112, 9.958, 5.039], [4.207, 1.615, 5.494], [5.682, 2.67, 0.765], [8.494, 3.815, 5.702], [8.106, 5.298, 8.408], [1.794, 7.28, 6.966], [11.03, 6.344, 7.882], [9.791, 9.838, 2.693], [4.615, 9.528, 2.695], [3.918, 12.451, 0.396], [5.847, 6.621, 0.777], [13.861, 7.552, 3.684], [8.82, 12.529, 2.67], [6.09, 1.735, 9.739], [6.444, 0.86, 13.893], [10.638, 11.407, 12.043], [9.846, 14.96, 14.621], [0.61, 3.716, 4.841], [3.871, 0.806, 12.793], [8.789, 0.521, 5.697], [6.943, 13.452, 11.675], [13.344, 15.05, 10.472], [0.389, 12.496, 7.935], [13.804, 6.2, 7.114], [12.78, 10.657, 5.943], [0.721, 2.76, 0.551]]}}, "notes_on_the_results": {"why_null": "Values of tauc_gap_ev that aren't known to be sound are left out."}, "run_times": ["melt and quench on a learned NEP in LAMMPS, and an anneal on PET-MAD-S 1.6, 6 runs (100 atoms): 1,095 to 1,361 s each on 4 vCPUs (AMD EPYC).", "r²SCAN+rVV10 relaxation in our DFT code, 5 runs (100 atoms): 224 to 495 s each on 8 vCPUs (AMD EPYC, Intel Xeon).", "r²SCAN optical spectrum and HSE06 levels in our DFT code, 5 runs (100 atoms): 142 to 341 s each on 16 vCPUs (AMD EPYC, Intel Xeon)."]}